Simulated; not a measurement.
{"formula": "C5H12ClN", "space_group": "P2_1/c", "property": "effective masses", "method": {"name": "r²SCAN+rVV10 without spin–orbit coupling or phonons, as the bare bands' conductivity masses, averaged over each edge's carriers at 300 K", "program": "The DFT code and BoltzTraP2 26.3.1"}, "notes": ["A carrier's mass is the harmonic mean over directions.", "The distance to the next band is the least at one k-point, among the states within 0.1 eV of the edge.", "Coordinates of k are in the reciprocal axes of the conventional cell.", "The remaining notes are on the crystal's structure and ground state.", "In a crystal of molecules, the gap in r²SCAN+rVV10 was typically 35 to 45% narrower than by G₀W₀ in our tests."], "values": {"electron_mass_mₑ": 3.9, "electron_masses_by_direction_mₑ": {"along b": 2.3, "along c": 3.3, "normal to the bc plane": 26}, "electron_density_of_states_mass_mₑ": 5.4, "effective_density_of_conduction_states_at_300_K_per_cm3": 3.1e+20, "conduction_bottom_at": "zone-boundary point k = (0.5, 0.5, 0)", "distance_to_the_next_conduction_band_eV": 0.0, "hole_mass_mₑ": 5.8, "hole_masses_by_direction_mₑ": {"along b": 2.8, "at 25° from c": 10, "along [101]": 16}, "hole_density_of_states_mass_mₑ": 7.7, "effective_density_of_valence_states_at_300_K_per_cm3": 5.4e+20, "valence_top_at": "zone-boundary point k = (0.5, 0.5, 0)", "distance_to_the_next_valence_band_eV": 0.0}, "structure": {"cell": {"a": 13.556, "b": 5.845, "c": 8.433, "beta": 98.5}, "sites": [["C", "4e", 0.0795, 0.1128, 0.328], ["C", "4e", 0.165, 0.0916, 0.2351], ["C", "4e", 0.164, 0.621, 0.6361], ["C", "4e", 0.2345, 0.2445, 0.7435], ["C", "4e", 0.3235, 0.2423, 0.6591], ["H", "4e", 0.0081, 0.1084, 0.248], ["H", "4e", 0.0786, -0.0314, 0.4106], ["H", "4e", 0.0834, 0.2297, 0.8979], ["H", "4e", 0.0968, 0.624, 0.5459], ["H", "4e", 0.1591, 0.7715, 0.7117], ["H", "4e", 0.2276, 0.0971, 0.8198], ["H", "4e", 0.2292, 0.6425, 0.5759], ["H", "4e", 0.3256, 0.1123, 0.079], ["H", "4e", 0.3279, 0.0837, 0.5916], ["H", "4e", 0.4182, 0.0986, 0.3455], ["H", "4e", 0.4224, 0.1119, 0.8522], ["H", "4e", 0.4796, 0.2456, 0.2196], ["N", "4e", 0.4171, 0.2465, 0.2778], ["Cl", "4e", 0.4035, 0.7441, 0.4263]], "relaxed_in": "r²SCAN+rVV10", "starting_structure": "a measured one from the Crystallography Open Database"}, "ground_state": {"method": "r²SCAN+rVV10", "program": "dft", "energy_above_hull_meV_per_atom": 97, "magnetic_order": "none"}, "notes_on_the_results": {"notes": ["Two bands meet at the conduction bottom, to within 5 meV.", "Two bands meet at the valence top, to within 5 meV.", "The remaining notes are on the crystal's structure and ground state.", "Its volume ends 10% smaller than in the measured structure from which it began. The calculation leaves out thermal and zero-point expansion."], "on_the_method": {"known_error": "We have no test on crystals of molecules or on bands as narrow as its electrons' and holes', whose masses depend strongly on the functional, and whose real carriers often hop as small polarons."}}, "run_times": {"this_property": ["r²SCAN+rVV10 single point with band energies, 6 runs (76 atoms, 18 k-points): from 7 s (bands at 1 k-point) to 80 s (bands at 320 k-points) on 16 vCPUs (Intel Xeon), summing to 5.1 min.", "BoltzTraP2, band interpolation and Boltzmann transport (76 atoms, 10 bands, 333 irreducible k-points): 4 s on 4 vCPUs (Intel Xeon).", "Together these used 82 vCPU-minutes."]}}